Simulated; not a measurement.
{"formula": "MnRhPt2", "space_group": "P4/mmm", "property": "plasma frequency and Fermi velocity", "method": {"name": "r²SCAN", "program": "The DFT code and BoltzTraP2 26.3.1", "known_error": "In our tests on 28 metals, its plasma frequencies missed the measured ones by 13% in the median and were mostly too high, most of all in the magnets Fe and FeSn, at 1.7 and 2.6 times the measured."}, "notes": ["BoltzTraP2 interpolated the bands from 7200 irreducible k-points. The sums over the Fermi surface are at 300 K, without spin–orbit coupling. The plasma frequency is Drude's, unscreened. All electrons are taken to have one mean free path λ, which isn't calculated. Correlations that make electrons heavier are left out.", "These are the figures of the magnetic order that is given, and can change much with that order.", "The remaining notes are on the crystal's structure and ground state.", "r²SCAN can give a metal moments that are too large, or that the real one lacks, and can choose the wrong order."], "structure": {"cell": {"a": 3.858, "c": 3.909}, "sites": [["Mn", "1a", 0, 0, 0], ["Rh", "1c", 0.5, 0.5, 0], ["Pt", "2e", 0, 0.5, 0.5]], "relaxed_in": "r²SCAN", "starting_structure": "a calculated one from the Open Quantum Materials Database"}, "values": {"plasma_frequency_eV": 5.01, "rms_fermi_velocity_1e5_m_per_s": 4.31, "resistivity_times_mean_free_path_1e-16_ohm_m2": 9.38, "lowest_plasma_frequency_eV": 4.41, "highest_plasma_frequency_eV": 5.29, "resistivity_times_mean_free_path_along_best_axis_1e-16_ohm_m2": 8.69, "resistivity_times_mean_free_path_along_worst_axis_1e-16_ohm_m2": 11.2}, "ground_state": {"method": "r²SCAN", "program": "dft", "energy_above_hull_meV_per_atom": 10, "magnetic_order": "antiferromagnetic"}, "notes_on_the_results": {"notes": ["The plasma frequency is 5.29 eV in the ab plane and 4.41 along c, with a root mean square of 5.01. On their own k-mesh, these sums have 0.75 states per eV and atom at the Fermi level.", "The resistivity times λ is 8.69 × 10⁻¹⁶ Ω m² in the ab plane and 11.2 along c, with a harmonic mean of 9.38."]}, "run_times": {"this_property": ["r²SCAN single point with band energies, 27 runs (8 atoms, 810 k-points, spin-polarised): from 12 s (bands at 72 k-points) to 29 s (bands at 546 k-points) on 16 vCPUs (AMD EPYC), summing to 10 min.", "BoltzTraP2, band interpolation and Boltzmann transport, 5 runs (8 atoms): from 7 s (18 bands, 175 irreducible k-points) to 99 s (18 bands, 2,754 irreducible k-points) on 4 vCPUs (AMD EPYC), summing to 2.5 min.", "BoltzTraP2, band interpolation and Boltzmann transport (8 atoms, 18 bands, 7,200 irreducible k-points): 5.8 min on 32 vCPUs (Intel Xeon).", "Together these used 6.0 vCPU-hours."]}}